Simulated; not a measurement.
{"formula": "Hf4CP2N", "space_group": "P-3m1", "property": "plasma frequency and Fermi velocity", "method": {"name": "r²SCAN", "program": "The DFT code and BoltzTraP2 26.3.1", "known_error": "In our tests on 28 metals, its plasma frequencies missed the measured ones by 13% in the median and were mostly too high, most of all in the magnets Fe and FeSn, at 1.7 and 2.6 times the measured."}, "notes": ["BoltzTraP2 interpolated the bands from 220 irreducible k-points. The sums over the Fermi surface are at 300 K, without spin–orbit coupling. The plasma frequency is Drude's, unscreened. All electrons are taken to have one mean free path λ, which isn't calculated. Correlations that make electrons heavier are left out."], "values": {"plasma_frequency_eV": 3.94, "rms_fermi_velocity_1e5_m_per_s": 5.2, "resistivity_times_mean_free_path_1e-16_ohm_m2": 17.1, "lowest_plasma_frequency_eV": 2.61, "highest_plasma_frequency_eV": 4.47, "resistivity_times_mean_free_path_along_best_axis_1e-16_ohm_m2": 13.7, "resistivity_times_mean_free_path_along_worst_axis_1e-16_ohm_m2": 34.2}, "structure": {"cell": {"a": 3.397, "c": 11.897}, "sites": [["Hf", "2d", "1/3", "2/3", 0.1046], ["Hf", "2d", "1/3", "2/3", 0.3979], ["C", "1a", 0, 0, 0], ["P", "2d", "1/3", "2/3", 0.7465], ["N", "1b", 0, 0, 0.5]], "relaxed_in": "r²SCAN", "starting_structure": "a calculated one from the Open Quantum Materials Database"}, "ground_state": {"method": "r²SCAN", "program": "dft", "energy_above_hull_meV_per_atom": 97, "magnetic_order": "none"}, "notes_on_the_results": {"notes": ["The plasma frequency is 4.47 eV in the ab plane and 2.61 along c, with a root mean square of 3.94. On their own k-mesh, these sums have 0.33 states per eV and atom at the Fermi level.", "The resistivity times λ is 13.7 × 10⁻¹⁶ Ω m² in the ab plane and 34.2 along c, with a harmonic mean of 17.1."]}, "run_times": {"this_property": ["r²SCAN single point with band energies (8 atoms, 576 k-points, bands at 88 k-points): 38 s on 4 vCPUs (Intel Xeon).", "r²SCAN single point with band energies, 2 runs (8 atoms, 576 k-points): 6 s (bands at 220 k-points) and 10 s (bands at 320 k-points) on 16 vCPUs (AMD EPYC).", "BoltzTraP2, band interpolation and Boltzmann transport, 2 runs (8 atoms, 5 bands): 4 s (220 irreducible k-points) and 5 s (88 irreducible k-points) on 4 vCPUs (AMD EPYC).", "Together these used 7.4 vCPU-minutes."]}}